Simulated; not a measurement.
{"property": "core-level binding energies and their shifts (XPS)", "surface": "bare Ir(111)", "species": "Ir(acac)3 (tris(acetylacetonato)iridium), adsorbed whole. 3 of its O are each bonded to 1 Ir of the surface; 5 of its C are each bonded to 1 Ir of the surface.", "series": ["Core levels after adsorption of compounds of Ir on bare Ir(111), changing the ligands"], "slab": "The slab was cut from the bulk crystal, with 4 atomic layers. The lowest 2 are held at the bulk's places. Its pattern was then repeated in a wider cell. Here its cell has 101 Ir, 15 C, 6 O and 21 H in all, on 1.59 nm², which makes 0.63 of the added species per nm².", "definition": "A binding energy is the energy that takes one electron out of that atom's core shell, with the other electrons relaxed and the nuclei held, as in the main line of an X-ray photoelectron spectrum (XPS). It counts from the Fermi level. For a shift from a gas, the clean face's work function is added. A shift is this line less the other, so that a positive one is a higher binding energy. Its initial-state part is the change in the depth of the shell's Kohn–Sham level without a hole, and its final-state part is the rest, which is negative where the hole is better screened. Satellites, multiplets and vibrations are left out.", "method": "Plane-wave PAW DFT in VASP 6.6.1, in r²SCAN, RPBE and PBEsol, all on that one structure, with a cutoff of 450 eV, real-space projectors, Gaussian smearing of 0.15 eV, a shifted 3×3 mesh, and the Coulomb kernel cut off across the vacuum. The PAW files are Ir, C, O and H. Each energy is the difference of two self-consistent total energies, with and without the hole (ΔSCF). The hole is spherical and has no spin, and the rest of the core is frozen. The runs have no spin. The electron goes to the Fermi level. Our own classical correction, for a charge and its mirror image with the calculated dipole, takes out the repulsion of the hole's periodic images. Charges are Bader's, from critic2, and count the hole's own. They're only a rough guide to a shift, since a hole makes its atom's basin swell, and the border between two atoms of one element moves easily. So a species' gain of Bader electrons overstates what the hole draws from the slab, most of all where its atom is bonded to the surface. A bond here is a distance within about 0.4 Å of the sum of two covalent radii.", "scale": "The calculation gives only differences, so each functional is made to match one measured line of each element, which no shift depends on: Ir 4f7/2 at 60.8 eV from the Fermi level in iridium (as given by the X-Ray Data Booklet); O 1s at 539.9 eV in H2O gas (as given by Ozaki et al., 2016); C 1s at 290.84 eV in CH4 gas (as given by Wang and Chong, 2025).", "known_errors": "Our lab check was on faces of metals, clean and with atoms or small molecules. r²SCAN missed 19 measured shifts of the substrate's own top atoms by 0.07 eV on average, or 20% of their mean size (RPBE by 0.06 eV and PBEsol by 0.06 eV), and by 0.1 at most, and had the right sign in 15 of the 15 of 0.2 eV or more. It missed 34 binding energies by 0.20 eV on average, or 0.05% (RPBE by 0.26 eV and PBEsol by 0.27 eV), and by 0.7 at most. In a change of those from one species or surface to another it missed by 0.29 eV, or 23% of the changes' mean size. That met our own marks. It had no case like this one, with such a species on this sort of substrate, so these values' errors may be larger. A transition metal's own line in a compound is less sure: r²SCAN missed 6 measured shifts of Ti, Cr, Fe and Co between gases by 0.45 eV on average, or 18% (HSE06 by 0.30 eV). On the molecules by which we chose the PAW files, r²SCAN's shifts differed on average from those of all-electron PySCF, whose whole core relaxes, by 0.03 eV for O (2%; 8 molecules; 0.05 eV in the final-state part alone) and 0.05 eV for C (1%; 10 molecules; 0.03 eV in the final-state part alone). No all-electron calculation has tested the frozen core of Ir. In tests on Al, Cu or Ru, a line moved by 0.02 eV on average and 0.07 at most with the holes twice as far apart, at the same coverage (6 holes, in PBEsol); by 0.01 eV on average and 0.02 at most with a finer k-mesh (6 holes, in PBEsol); by 0.04 eV on average and 0.14 at most with a cutoff of 600 eV and exact projectors (6 holes, in r²SCAN). At the top of a tall species the holes' distance moved one by 0.11 eV. No thicker slab of a metal was tested. No shift of a surface species from a free molecule was checked against measurements, and such a one also has the error of the face's vacuum level. The lines are for this coverage, and include the field of the species in the other cells. In three PBEsol tests outside metals, a quarter of the coverage moved a line by 0.14 to 0.37 eV, or 14 to 27% of the species' change to the vacuum level. A line also depends on its structure: bonds 0.02 Å shorter moved one molecule's Hf 4f by 0.22 eV.", "substrate": {"about": "Its own lines are of a hole in a supercell of 64 atoms of the bulk crystal, at the slab's calculated lattice. The scales' crystals have lattices of their own, so even a pure metal's line can differ a little from the one that sets its scale.", "binding_energy_eV": {"Ir 4f7/2": {"r²SCAN": 60.81, "RPBE": 60.81, "PBEsol": 60.81}}, "clean_face's_work_function_eV": {"r²SCAN": 5.56, "RPBE": 5.35, "PBEsol": 5.64}, "work_function_with_the_species_in_r²SCAN_eV": 3.81}, "lines": [{"line": "Ir 4f7/2", "atom": "Ir1", "which_is": "Ir in Ir(acac)3, bonded to 6 O", "atoms_like_it_with_itself": 1, "bond_lengths_ang": {"O": [2.0, 2.0, 2.02, 2.05, 2.06, 2.08]}, "height_over_the_clean_face's_outermost_heavy_atom_ang": 3.1, "binding_energy_eV": {"r²SCAN": 61.76, "RPBE": 61.62, "PBEsol": 61.59}, "shifts": [{"from": "the substrate's own line", "eV": {"r²SCAN": 0.95, "RPBE": 0.81, "PBEsol": 0.78}, "initial-state_part_in_r²SCAN_eV": -0.15, "final-state_part_in_r²SCAN_eV": 1.1}, {"from": "free Ir(acac)3's Ir bonded to 6 O", "eV": {"r²SCAN": 0.05, "RPBE": -0.09, "PBEsol": 0.11}, "initial-state_part_in_r²SCAN_eV": 2.07, "final-state_part_in_r²SCAN_eV": -2.02}], "in_r²SCAN": {"bader_charge_without_and_with_the_hole_e": [1.51, 1.41], "species'_gain_of_bader_electrons_with_the_hole": 0.87, "correction_for_the_hole's_images_already_included_eV": -0.01}}, {"line": "O 1s", "atom": "O2", "which_is": "O in Ir(acac)3, bonded to C and Ir, and to Ir of the surface", "atoms_like_it_with_itself": 3, "bond_lengths_ang": {"C": [1.43], "Ir": [2.05], "surface Ir": [2.07]}, "height_over_the_clean_face's_outermost_heavy_atom_ang": 2.0, "binding_energy_eV": {"r²SCAN": 531.23, "RPBE": 531.32, "PBEsol": 531.53}, "shifts": [{"from": "free Ir(acac)3's O bonded to C and Ir", "eV": {"r²SCAN": -0.16, "RPBE": -0.2, "PBEsol": 0.06}, "initial-state_part_in_r²SCAN_eV": 2.23, "final-state_part_in_r²SCAN_eV": -2.39}], "in_r²SCAN": {"bader_charge_without_and_with_the_hole_e": [-1.0, -0.67], "species'_gain_of_bader_electrons_with_the_hole": 0.75, "range_of_the_like_atoms'_initial-state_shifts_from_this_one_eV": [-0.18, 0.01], "correction_for_the_hole's_images_already_included_eV": -0.01}}, {"line": "C 1s", "atom": "C3", "which_is": "C in Ir(acac)3, bonded to O and 2 C, and to Ir of the surface", "atoms_like_it_with_itself": 2, "bond_lengths_ang": {"O": [1.44], "C": [1.5, 1.51], "surface Ir": [2.18]}, "height_over_the_clean_face's_outermost_heavy_atom_ang": 2.1, "binding_energy_eV": {"r²SCAN": 285.1, "RPBE": 285.16, "PBEsol": 285.32}, "shifts": [{"from": "free Ir(acac)3's C bonded to O and 2 C", "eV": {"r²SCAN": -0.86, "RPBE": -0.74, "PBEsol": -0.51}, "initial-state_part_in_r²SCAN_eV": 1.51, "final-state_part_in_r²SCAN_eV": -2.37}], "in_r²SCAN": {"bader_charge_without_and_with_the_hole_e": [0.39, -0.53], "species'_gain_of_bader_electrons_with_the_hole": 0.92, "range_of_the_like_atoms'_initial-state_shifts_from_this_one_eV": [0.0, 0.1], "correction_for_the_hole's_images_already_included_eV": 0.0}}, {"line": "C 1s", "atom": "C4", "which_is": "C in Ir(acac)3, bonded to O and 2 C, and to Ir of the surface", "atoms_like_it_with_itself": 1, "bond_lengths_ang": {"O": [1.4], "C": [1.44, 1.5], "surface Ir": [2.19]}, "height_over_the_clean_face's_outermost_heavy_atom_ang": 2.2, "binding_energy_eV": {"r²SCAN": 285.72, "RPBE": 285.72, "PBEsol": 285.86}, "shifts": [{"from": "free Ir(acac)3's C bonded to O and 2 C", "eV": {"r²SCAN": -0.23, "RPBE": -0.19, "PBEsol": 0.03}, "initial-state_part_in_r²SCAN_eV": 2.03, "final-state_part_in_r²SCAN_eV": -2.26}], "in_r²SCAN": {"bader_charge_without_and_with_the_hole_e": [0.46, -0.57], "species'_gain_of_bader_electrons_with_the_hole": 0.9, "correction_for_the_hole's_images_already_included_eV": 0.0}}, {"line": "C 1s", "atom": "C5", "which_is": "C in Ir(acac)3, bonded to H and 2 C, and to Ir of the surface", "atoms_like_it_with_itself": 1, "bond_lengths_ang": {"H": [1.1], "C": [1.45, 1.5], "surface Ir": [2.18]}, "height_over_the_clean_face's_outermost_heavy_atom_ang": 2.1, "binding_energy_eV": {"r²SCAN": 283.74, "RPBE": 283.82, "PBEsol": 283.92}, "shifts": [{"from": "free Ir(acac)3's C bonded to H and 2 C", "eV": {"r²SCAN": 0.08, "RPBE": 0.07, "PBEsol": 0.27}, "initial-state_part_in_r²SCAN_eV": 2.47, "final-state_part_in_r²SCAN_eV": -2.39}], "in_r²SCAN": {"bader_charge_without_and_with_the_hole_e": [-0.11, -1.09], "species'_gain_of_bader_electrons_with_the_hole": 0.83, "correction_for_the_hole's_images_already_included_eV": 0.0}}, {"line": "C 1s", "atom": "C6", "which_is": "C in Ir(acac)3, bonded to H and 2 C, and to Ir of the surface", "atoms_like_it_with_itself": 1, "bond_lengths_ang": {"H": [1.09], "C": [1.44, 1.48], "surface Ir": [2.16]}, "height_over_the_clean_face's_outermost_heavy_atom_ang": 2.2, "binding_energy_eV": {"r²SCAN": 284.17, "RPBE": 284.22, "PBEsol": 284.32}, "shifts": [{"from": "free Ir(acac)3's C bonded to H and 2 C", "eV": {"r²SCAN": 0.51, "RPBE": 0.48, "PBEsol": 0.68}, "initial-state_part_in_r²SCAN_eV": 2.9, "final-state_part_in_r²SCAN_eV": -2.39}], "in_r²SCAN": {"bader_charge_without_and_with_the_hole_e": [-0.08, -1.12], "species'_gain_of_bader_electrons_with_the_hole": 0.87, "correction_for_the_hole's_images_already_included_eV": 0.0}}, {"line": "O 1s", "atom": "O7", "which_is": "O in Ir(acac)3, bonded to C and Ir", "atoms_like_it_with_itself": 3, "bond_lengths_ang": {"C": [1.28], "Ir": [2.0]}, "height_over_the_clean_face's_outermost_heavy_atom_ang": 4.5, "doubt": "The hole draws much of an electron from the slab, although it lies over 4 Å above the surface. That state may be weak in a spectrum, whose main line would then lie higher.", "binding_energy_eV": {"r²SCAN": 531.92, "RPBE": 531.88, "PBEsol": 532.05}, "shifts": [{"from": "free Ir(acac)3's O bonded to C and Ir", "eV": {"r²SCAN": 0.53, "RPBE": 0.36, "PBEsol": 0.58}, "initial-state_part_in_r²SCAN_eV": 2.13, "final-state_part_in_r²SCAN_eV": -1.6}], "in_r²SCAN": {"bader_charge_without_and_with_the_hole_e": [-1.1, -0.71], "species'_gain_of_bader_electrons_with_the_hole": 0.83, "range_of_the_like_atoms'_initial-state_shifts_from_this_one_eV": [-0.06, 0.28], "correction_for_the_hole's_images_already_included_eV": -0.03}}, {"line": "C 1s", "atom": "C8", "which_is": "C in Ir(acac)3, bonded to O and 2 C", "atoms_like_it_with_itself": 3, "bond_lengths_ang": {"O": [1.28], "C": [1.39, 1.5]}, "height_over_the_clean_face's_outermost_heavy_atom_ang": 5.5, "doubt": "The hole draws much of an electron from the slab, although it lies over 4 Å above the surface. That state may be weak in a spectrum, whose main line would then lie higher.", "binding_energy_eV": {"r²SCAN": 286.12, "RPBE": 285.95, "PBEsol": 286.1}, "shifts": [{"from": "free Ir(acac)3's C bonded to O and 2 C", "eV": {"r²SCAN": 0.16, "RPBE": 0.05, "PBEsol": 0.27}, "initial-state_part_in_r²SCAN_eV": 2.07, "final-state_part_in_r²SCAN_eV": -1.91}], "in_r²SCAN": {"bader_charge_without_and_with_the_hole_e": [0.7, -0.47], "species'_gain_of_bader_electrons_with_the_hole": 0.93, "range_of_the_like_atoms'_initial-state_shifts_from_this_one_eV": [-0.08, 0.3], "correction_for_the_hole's_images_already_included_eV": -0.01}}, {"line": "C 1s", "atom": "C9", "which_is": "C in Ir(acac)3, bonded to 3 H and C", "atoms_like_it_with_itself": 2, "bond_lengths_ang": {"H": [1.09, 1.09, 1.1], "C": [1.51]}, "height_over_the_clean_face's_outermost_heavy_atom_ang": 3.2, "binding_energy_eV": {"r²SCAN": 284.06, "RPBE": 284.14, "PBEsol": 284.09}, "shifts": [{"from": "free Ir(acac)3's C bonded to 3 H and C", "eV": {"r²SCAN": -0.73, "RPBE": -0.77, "PBEsol": -0.61}, "initial-state_part_in_r²SCAN_eV": 1.19, "final-state_part_in_r²SCAN_eV": -1.92}], "in_r²SCAN": {"bader_charge_without_and_with_the_hole_e": [-0.01, -1.11], "species'_gain_of_bader_electrons_with_the_hole": 0.65, "correction_for_the_hole's_images_already_included_eV": -0.02}}, {"line": "C 1s", "atom": "C10", "which_is": "C in Ir(acac)3, bonded to 3 H and C", "atoms_like_it_with_itself": 4, "bond_lengths_ang": {"H": [1.09, 1.09, 1.1], "C": [1.49]}, "height_over_the_clean_face's_outermost_heavy_atom_ang": 3.6, "binding_energy_eV": {"r²SCAN": 284.8, "RPBE": 284.83, "PBEsol": 284.75}, "shifts": [{"from": "free Ir(acac)3's C bonded to 3 H and C", "eV": {"r²SCAN": 0.01, "RPBE": -0.09, "PBEsol": 0.05}, "initial-state_part_in_r²SCAN_eV": 1.74, "final-state_part_in_r²SCAN_eV": -1.73}], "in_r²SCAN": {"bader_charge_without_and_with_the_hole_e": [-0.02, -1.15], "species'_gain_of_bader_electrons_with_the_hole": 0.62, "range_of_the_like_atoms'_initial-state_shifts_from_this_one_eV": [-0.14, 0.26], "correction_for_the_hole's_images_already_included_eV": -0.03}}, {"line": "C 1s", "atom": "C11", "which_is": "C in Ir(acac)3, bonded to H and 2 C", "atoms_like_it_with_itself": 1, "bond_lengths_ang": {"H": [1.08], "C": [1.39, 1.4]}, "height_over_the_clean_face's_outermost_heavy_atom_ang": 5.9, "doubt": "The hole draws much of an electron from the slab, although it lies over 4 Å above the surface. That state may be weak in a spectrum, whose main line would then lie higher.", "binding_energy_eV": {"r²SCAN": 284.34, "RPBE": 284.28, "PBEsol": 284.36}, "shifts": [{"from": "free Ir(acac)3's C bonded to H and 2 C", "eV": {"r²SCAN": 0.68, "RPBE": 0.53, "PBEsol": 0.72}, "initial-state_part_in_r²SCAN_eV": 2.02, "final-state_part_in_r²SCAN_eV": -1.34}], "in_r²SCAN": {"bader_charge_without_and_with_the_hole_e": [0.1, -1.26], "species'_gain_of_bader_electrons_with_the_hole": 0.79, "correction_for_the_hole's_images_already_included_eV": -0.08}}, {"line": "Ir 4f7/2", "atom": "Ir12", "which_is": "surface Ir bonded to 9 Ir, and to 2 C of the species", "atoms_like_it_with_itself": 1, "bond_lengths_ang": {"Ir": "2.67 to 2.84", "species C": [2.16, 2.19]}, "height_over_the_clean_face's_outermost_heavy_atom_ang": 0.2, "binding_energy_eV": {"r²SCAN": 60.7, "RPBE": 60.7, "PBEsol": 60.69}, "shifts": [{"from": "the substrate's own line", "eV": {"r²SCAN": -0.11, "RPBE": -0.11, "PBEsol": -0.12}, "initial-state_part_in_r²SCAN_eV": -0.35, "final-state_part_in_r²SCAN_eV": 0.24}], "in_r²SCAN": {"bader_charge_without_and_with_the_hole_e": [0.05, -0.1], "correction_for_the_hole's_images_already_included_eV": 0.0}}, {"line": "Ir 4f7/2", "atom": "Ir13", "which_is": "surface Ir bonded to 9 Ir, and to O of the species", "atoms_like_it_with_itself": 3, "bond_lengths_ang": {"Ir": "2.62 to 2.83", "species O": [2.07]}, "height_over_the_clean_face's_outermost_heavy_atom_ang": 0.0, "binding_energy_eV": {"r²SCAN": 60.72, "RPBE": 60.72, "PBEsol": 60.72}, "shifts": [{"from": "the substrate's own line", "eV": {"r²SCAN": -0.08, "RPBE": -0.09, "PBEsol": -0.08}, "initial-state_part_in_r²SCAN_eV": -0.17, "final-state_part_in_r²SCAN_eV": 0.09}], "in_r²SCAN": {"bader_charge_without_and_with_the_hole_e": [0.2, 0.02], "range_of_the_like_atoms'_initial-state_shifts_from_this_one_eV": [-0.08, 0.09], "correction_for_the_hole's_images_already_included_eV": 0.0}}, {"line": "Ir 4f7/2", "atom": "Ir14", "which_is": "surface Ir bonded to 9 Ir, and to C of the species", "atoms_like_it_with_itself": 3, "bond_lengths_ang": {"Ir": "2.67 to 2.79", "species C": [2.17]}, "height_over_the_clean_face's_outermost_heavy_atom_ang": 0.1, "binding_energy_eV": {"r²SCAN": 60.42, "RPBE": 60.43, "PBEsol": 60.43}, "shifts": [{"from": "the substrate's own line", "eV": {"r²SCAN": -0.39, "RPBE": -0.38, "PBEsol": -0.37}, "initial-state_part_in_r²SCAN_eV": -0.52, "final-state_part_in_r²SCAN_eV": 0.13}], "in_r²SCAN": {"bader_charge_without_and_with_the_hole_e": [0.03, -0.13], "range_of_the_like_atoms'_initial-state_shifts_from_this_one_eV": [-0.01, 0.08], "correction_for_the_hole's_images_already_included_eV": 0.0}}], "agreement_of_the_functionals": {"shifts_whose_sign_they_agree_on": 8, "shifts_whose_sign_they_disagree_on": 0, "other_shifts_within_0.1_eV_of_zero_in_one_or_more": 7, "their_mean_span": "0.17 eV, or 47% of the shifts' mean size"}, "clean_face's_top_atoms'_binding_energies_in_r²SCAN_eV": ["Ir bonded to 9 Ir, 0.0 Å deep: 60.34", "Ir bonded to 12 Ir, 2.2 Å deep: 60.96"], "structure": {"about": "In Å, with z along the outward normal. The atoms with lines are numbered, and the rest of the species and the slab's nearest atoms follow.", "cell_ang": [[13.555, 0.0, 0.0], [-6.777, 11.739, 0.0], [0.0, 0.0, 24.0]], "atoms": ["Ir1 0.00 0.00 0.00", "O2 0.21 -1.67 -1.16", "C3 -2.79 0.78 -1.08", "C4 2.75 -0.28 -0.95", "C5 -3.02 -0.70 -1.00", "C6 2.60 -1.72 -0.95", "O7 1.23 -0.87 1.32", "C8 1.64 -0.27 2.37", "C9 -3.39 1.62 0.03", "C10 -3.04 -2.79 0.45", "C11 1.34 1.04 2.75", "Ir12 3.05 -1.09 -2.96", "Ir13 0.23 -1.18 -3.17", "Ir14 1.62 -3.45 -3.00", "O -1.38 1.04 -1.16", "C -2.45 -1.47 0.09", "O -1.50 -1.07 0.83", "H -2.95 1.32 0.99", "H -3.19 2.67 -0.14", "H -4.47 1.47 0.07", "H -4.10 -0.91 -0.97", "H -4.01 -2.95 -0.01", "H -3.10 -2.89 1.54", "H -2.37 -3.57 0.08", "C 2.54 -1.11 3.22", "C 0.49 1.94 2.10", "C 0.30 3.32 2.63", "O -0.19 1.69 1.05", "H 2.93 -0.57 4.08", "H 1.99 -1.99 3.57", "H 3.37 -1.48 2.62", "H 1.82 1.39 3.65", "H 0.68 4.03 1.89", "H 0.82 3.48 3.57", "H -0.76 3.53 2.75", "C 3.94 0.30 -0.23", "O 1.71 0.65 -0.96", "C 1.36 -2.53 -1.06", "C 1.14 -3.60 -0.02", "H 3.66 0.48 0.81", "H 4.22 1.27 -0.66", "H 4.81 -0.36 -0.28", "H 3.44 -2.26 -0.51", "H 0.99 -3.15 0.96", "H 0.27 -4.20 -0.29", "H 2.01 -4.27 0.01", "Ir -1.06 1.23 -3.15", "Ir -3.72 1.23 -2.99", "Ir -2.49 -1.21 -3.06", "Ir 1.64 1.22 -3.08", "Ir 8.37 -1.15 -3.16", "Ir 4.42 1.25 -3.17", "Ir -1.09 -0.36 -5.28", "Ir 0.28 -2.71 -5.32", "Ir 1.63 -0.37 -5.28", "Ir 5.72 -1.14 -3.15", "Ir -1.11 -3.54 -3.17", "Ir 0.29 -5.84 -3.14", "Ir 2.99 -5.82 -3.14", "Ir 4.33 -0.37 -5.30", "Ir 4.37 -3.50 -3.15", "Ir 2.98 -2.70 -5.30", "Ir 1.64 -5.03 -5.31", "Ir -3.80 -3.52 -3.15", "Ir 4.34 -8.13 -3.15"]}, "run_times": ["the ground state of a slab in VASP, in PBEsol and then RPBE and then r²SCAN (143 atoms): 12,287 s on 16 vCPUs (AMD EPYC).", "a core hole of a slab in VASP, in PBEsol and then RPBE and then r²SCAN, 14 runs (143 atoms): 5,422 to 12,977 s each on 16 vCPUs (AMD EPYC, Intel Xeon)."]}